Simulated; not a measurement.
{"formula": "CoNiAl2", "space_group": "P4/mmm", "property": "magnetic ordering temperature, exchange couplings and magnons", "method": {"name": "r²SCAN linear response, with a classical Monte Carlo", "program": "The DFT code and UppASD 6.0.2"}, "notes": ["The spins are turned slightly, with all the electrons free to relax, and the energy is mapped on E = −Σ J e·e over pairs of unit vectors, so a positive J favours parallel spins.", "The Curie–Weiss temperature is much rougher than an ordering temperature, and can have the wrong sign where couplings compete.", "A coupling's neighbours are the number of such pairs that an atom of its first site has, on average.", "The remaining notes are on the crystal's structure and ground state.", "r²SCAN can give a metal moments that are too large, or that the real one lacks, and can choose the wrong order."], "caution": "Some of these results are doubtful; see the notes after them.", "structure": {"cell": {"a": 2.869, "c": 5.641}, "sites": [["Co", "1a", 0, 0, 0], ["Ni", "1b", 0, 0, 0.5], ["Al", "2h", 0.5, 0.5, 0.2446]], "relaxed_in": "r²SCAN", "starting_structure": "a calculated one from the Materials Project"}, "values": {"curie_temperature_K": 247, "mean_field_temperature_K": 335, "curie_weiss_temperature_K": 335, "model_keeps_the_order": true, "magnon_bandwidth_meV": 444, "spin_wave_stiffness_meV_Å2": 1160, "exchange_stiffness_pJ_per_m": 7.5, "mean_spins_with_what_they_induce_μB": {"Co": 0.75}, "chief_couplings": [{"pair": "Co–Co", "distance_Å": 2.87, "neighbours": 4, "J_meV": 10.1}, {"pair": "Co–Co", "distance_Å": 4.06, "neighbours": 4, "J_meV": -3.2}, {"pair": "Co–Co", "distance_Å": 5.64, "neighbours": 2, "J_meV": 20.2}, {"pair": "Co–Co", "distance_Å": 5.74, "neighbours": 4, "J_meV": 6.7}, {"pair": "Co–Co", "distance_Å": 6.33, "neighbours": 8, "J_meV": -1.7}, {"pair": "Co–Co", "distance_Å": 6.41, "neighbours": 8, "J_meV": -1.1}, {"pair": "Co–Co", "distance_Å": 8.61, "neighbours": 4, "J_meV": 2.2}]}, "measured": ["Measured on Co0.50Ni0.50Al (alloy, Pm-3m): Curie-Weiss temperature -266 K (Curie-Weiss fit with temperature-independent term, magnetic susceptibility)."], "ground_state": {"method": "r²SCAN", "program": "dft", "energy_above_hull_meV_per_atom": 0, "magnetic_order": "ferromagnetic"}, "notes_on_the_results": {"notes": ["In this calculation it is a metal. The moment on Ni (0.11 μB) counts as induced, and not as a spin. Induced moments are by Hirshfeld's partitioning.", "All of one atom's couplings add up to: Co +86.5 meV. The model fades them out between 12 and 24 Å, and each sum is of the faded ones, though the chief couplings are given whole.", "In the model this order is stable against every small turn, so no spiral, canting or other order lies lower.", "Moments this small change their size as they turn, which the model leaves out, so the temperatures may be wrong by a factor of two or more. Couplings that oppose this order cancel 38% of those that favour it. The Monte Carlo's figure is sensitive to errors in that share.", "The magnons are from linear spin-wave theory without anisotropy. Their stiffness is the geometric mean of three principal values that run from 930 to 1800 meV Å². The higher magnons would be broadened by the electrons' spin flips. The model holds these small moments at a fixed size, so its magnons may be far off.", "The response is on a k-mesh of 1,728 points, with a smearing of 0.1 eV.", "A metal's distant couplings converge slowly. In our test on 142 metals of up to 16 atoms, by the force theorem, a k-mesh 1.5 times as fine, with the couplings faded out by 36 Å, changed the mean-field temperature by a median 1%. It changed those stiffnesses and magnon speeds that we would give as values by a median 3%, and one in ten by over 14%, and it reversed the order's stability against small turns in 9 of the metals."]}, "run_times": {"this_property": ["r²SCAN single point (4 atoms, 294 k-points, spin-polarised, light settings): 6 s on 4 vCPUs (AMD EPYC).", "r²SCAN single point with exchange couplings (4 atoms, 1,728 k-points, spin-polarised): 3.9 min on 4 vCPUs (Intel Xeon).", "UppASD, classical Heisenberg Monte Carlo temperature scan with the model's ground state and spin waves (1 spin and 634 couplings per cell, supercells of some thousands of spins): 4.3 min on 4 vCPUs (AMD EPYC).", "Together these used 33 vCPU-minutes."]}}